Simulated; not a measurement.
{"formula": "Cu4Zn3Ga2", "space_group": "R-3m", "property": "orbital make-up of the electronic states", "method": {"name": "r²SCAN, with Löwdin's projections of the states", "program": "our DFT code", "known_error": "In our tests on 61 crystals, our DFT code and VASP agreed within 0.05 eV on a centre and 1 point on a share nine times in ten, but another choice of orbitals often changes a share by 10 to 60% of itself, and typically moves a centre by 0.1 eV, or by 0.3 for an early metal's d and 0.7 for a metal's p."}, "notes": ["Our DFT code projects the states on free atoms' orbitals, made orthogonal by Löwdin's method, and our own script averages over energy, so counts and shares are approximate.", "A shell's centre is the mean energy of the middle 80% of its filled states, over all its element's atoms, and its marks are the means around their 10% and 90% points. Its count includes its share of the bonds, so a formally empty shell has one too.", "In our tests against measurement (in arXiv:1505.05245 and arXiv:2007.11150), r²SCAN put the d states of Zn and Cd 1.6 to 3.2 eV too high.", "Energies are from the Fermi level, and states are counted down to −12 eV, or −17 for Zn 3d, Ga 4s and Ga 4p. A shell may have gaps between its marks, so its centre is a mean and needn't be a level. Weight in a distant band can pull a mark far out, and the centre too.", "Densities of states are of both spins, and are converged to about 5%, except beside narrow peaks and in dips. Those at the Fermi level are averaged over about 0.1 eV, so beside a steep edge they take in its tail."], "caution": "Some of these results are doubtful; see the notes after them.", "structure": {"cell": {"a": 4.111, "c": 25.119}, "sites": [["Cu", "6c", 0, 0, 0.0991], ["Cu", "6c", 0, 0, 0.295], ["Zn", "3a", 0, 0, 0], ["Zn", "6c", 0, 0, 0.3986], ["Ga", "6c", 0, 0, 0.1959]], "relaxed_in": "r²SCAN", "starting_structure": "a calculated one from the Alexandria database"}, "values": {"filled_shells": {"Cu 3d": {"electrons_per_atom": 9.8, "centre_eV": -3.65, "lower_mark_eV": -4.8, "upper_mark_eV": -2.8}, "Zn 3d": {"electrons_per_atom": 10.0, "centre_eV": -7.78, "lower_mark_eV": -8.2, "upper_mark_eV": -7.1}, "Ga 4s": {"electrons_per_atom": 1.3, "centre_eV": -6.78, "lower_mark_eV": -10.0, "upper_mark_eV": -1.7}, "Ga 4p": {"electrons_per_atom": 2.6, "centre_eV": -3.77, "lower_mark_eV": -8.3, "upper_mark_eV": -0.7}}, "states_at_the_fermi_level_per_eV_per_atom": 0.25, "mean_states_per_eV_per_atom_in_ranges_from_the_fermi_level": {"−1.5 to 0 eV": 0.3, "−0.3 to 0 eV": 0.25, "0 to 0.3 eV": 0.24, "0 to 1.5 eV": 0.2}, "shares_at_the_fermi_level_percent": {"Ga 4p": 31, "Cu 3d": 13, "Ga 4s": 6, "Zn 3d": 1, "the rest": 49}, "states_at_the_fermi_level_per_eV_per_atom_of_its_element": {"Cu 3d": 0.072, "Zn 3d": 0.007, "Ga 4s": 0.064, "Ga 4p": 0.35}}, "ground_state": {"method": "r²SCAN", "program": "our DFT code", "energy_above_hull_meV_per_atom": 23, "magnetic_order": "none"}, "notes_on_the_results": {"notes": ["Within 1.5 eV of the Fermi level the density of states, per eV and atom and averaged over about 0.1 eV, is highest (0.36) at the lower end of that range. Within 1.5 eV of the Fermi level it is lowest (0.17) at +1.25 eV.", "The rest of the states lies in shells that aren't named, such as most elements' outer s, or in no orbital, as between the atoms. At the Fermi level it is so large that the named shells are a poor description. Most metals' empty p shells aren't projected on, so their neighbours' counts and shares take in part of that weight."]}, "run_times": {"this_property": ["Our DFT code, r²SCAN single point with density of states (9 atoms, 10×10×10 k-mesh, 19×19×19 k-mesh for the density of states): 37 s on 16 vCPUs (AMD EPYC)."]}}